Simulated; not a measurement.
{"material": "AlN with Zn on 16.7% of the cation sites and Hf on 16.7% of the cation sites, stress-free", "wanted": "its permittivity, stiffness and piezoelectric constants", "series": ["AlN with 8 X on cation sites and 8 Hf on cation sites, in a cell of 48 formula units, stress-free: the element X changes", "AlN with 8 Zn on cation sites and 8 X on cation sites, in a cell of 48 formula units, stress-free: the element X changes", "AlN with n Zn on cation sites and n Hf on cation sites, in a cell of 48 formula units, stress-free: the number n changes"], "method": "Plane-wave PAW DFT in our DFT code, at 0 K, in a neutral periodic cell of 48 formula units, Al32Zn8Hf8N48, with a smooth cutoff centred at 570 eV (510 in HSE06). Structures were searched with the learned potential PET-MAD, and relaxed on the forces of r²SCAN+rVV10. The cations are in one fixed quasi-random arrangement. The cell's a and c are relaxed, and it keeps its hexagonal shape. Values in r²SCAN, PBEsol, LDA and HSE06 are each relaxed again in that functional, on its own lattice. Gaps are between the last filled and the first empty level on four k-points that include Γ, after a search for lower electronic states. Optical permittivities and Born charges are by perturbation theory, on k-points that our DFT code refines. The ions' harmonic response, the stiffness and the Berry phases are by finite differences on the k-point (¼, ¼, ¼), and in HSE06 on those four points.", "definitions": "Permittivities are relative and at fixed strain, stiffnesses are at fixed field, and piezoelectric constants are the proper ones. All are those of one domain, with no part from moving walls, hopping defects or a change of phase. Axis 3 is c, from a cation to the anion that it bonds along c, and the tensors are averaged about it. d33f = e33/C33 and e31f = e31 − e33·C13/C33 are a clamped film's, kt² = e33²/(e33² + ε₀·ε33·C33), and the sound speed is the longitudinal one at open circuit. The effective polar frequency is that at which one vibration with all the Born charges' strength would give the ions' part of the permittivity. The shifts are means along axis 3, for a field or a strain along it, and linearity is tested only there. Coordinations are Hoppe's effective ones.", "known_errors": ["Mean errors of r²SCAN+rVV10 against measurements at room temperature, with marks that were set beforehand: undoped wurtzites' stiffness, 5% on 15 values (mark 10%); undoped wurtzites' piezoelectric constants, 17% on 6 values (mark 20%); undoped wurtzites' static permittivity, 8% on 5 values (mark 15%); AlScN's stiffness, 5% on 14 values (mark 10%) and 8% on 6 changes with doping (mark 50%); AlScN's piezoelectric constants e, 10% on 11 values (mark 20%) and 22% on 2 changes with doping (mark 50%); AlScN's piezoelectric constants d, 13% on 7 values (mark 30%); d33 in wurtzite alloys other than AlScN, 57% on 4 values (mark 30%), which misses; their gain in d33, 37% on 6 changes with doping (mark 50%); AlN alloys' coupling, 36% on 7 values (mark 30%) and 65% on 2 changes with doping (mark 50%), which misses; AlN alloys' sound speed, 6% on 5 values (mark 7%) and 20% on 3 changes with doping (mark 50%); AlN alloys' static permittivity, 19% on 8 values (mark 20%); wurtzites' optical permittivity, 12% on 11 values (mark 10%) and 37% on 5 changes with doping (mark 50%), which misses.", "For AlN and its alloys alone, the sizes were off by these amounts: static permittivity −35 to +15% (9 values); constants e −13 to +24% (14 values); constants d −22 to +28% (9 values); coupling −4 to +94% (7 values); stiffness −16 to +14% (19 values); optical permittivity −6 to −3% (3 values).", "Most alloys' measured values are films' or resonators', and laboratories differ by up to about half, so that error may not all be the method's. Strained films, GaN's piezoelectric constants and hosts other than AlN, GaN and ZnO weren't checked against measurements.", "Against denser k-meshes, in three alloys, the semilocal permittivities, stiffnesses and e33 moved by 0.2% at most, and the shears' e by under 2%.", "In 8 polar cells VASP, along our DFT code's patterns of shifts, differed on average by 12.6% in the ions' part of ε33, 1.2% in e33 and 0.3% in C33.", "In 12 nitride alloys, the standard deviation between two or three quasi-random arrangements was 0 to 8% in e33, 1 to 12% in d33f and 0 to 5% in ε33."], "phases": {"wurtzite": {"static_permittivity_33": {"r²SCAN+rVV10": 12.92, "r²SCAN": 12.98, "PBEsol": 13.92, "LDA": 13.6, "HSE06": 12.92}, "static_permittivity_11": {"r²SCAN+rVV10": 9.48, "r²SCAN": 9.51, "PBEsol": 10.09, "LDA": 9.87, "HSE06": 9.35}, "optical_permittivity_33": {"r²SCAN+rVV10": 5.28, "r²SCAN": 5.26, "PBEsol": 5.82, "LDA": 5.74, "HSE06": 5.04}, "optical_permittivity_11": {"r²SCAN+rVV10": 5.06, "r²SCAN": 5.03, "PBEsol": 5.54, "LDA": 5.47, "HSE06": 4.83}, "e33_C_per_m2": {"r²SCAN+rVV10": 2.11, "r²SCAN": 2.03, "PBEsol": 2.22, "LDA": 2.32, "HSE06": 2.11}, "e31_C_per_m2": {"r²SCAN+rVV10": -0.66, "r²SCAN": -0.63, "PBEsol": -0.68, "LDA": -0.72, "HSE06": -0.64}, "e15_C_per_m2": {"r²SCAN+rVV10": -0.3, "r²SCAN": -0.28, "PBEsol": -0.32, "LDA": -0.34, "HSE06": -0.29}, "d33_pm_per_V": {"r²SCAN+rVV10": 12.4, "r²SCAN": 11.7, "PBEsol": 14.8, "LDA": 15.0, "HSE06": 12.6}, "d31_pm_per_V": {"r²SCAN+rVV10": -4.7, "r²SCAN": -4.4, "PBEsol": -5.6, "LDA": -5.7, "HSE06": -4.7}, "d15_pm_per_V": {"r²SCAN+rVV10": -3.2, "r²SCAN": -2.9, "PBEsol": -3.7, "LDA": -3.7, "HSE06": -3.0}, "d33f_pm_per_V": {"r²SCAN+rVV10": 7.95, "r²SCAN": 7.64, "PBEsol": 9.11, "LDA": 9.07, "HSE06": 8.14}, "e31f_C_per_m2": {"r²SCAN+rVV10": -1.64, "r²SCAN": -1.55, "PBEsol": -1.79, "LDA": -1.9, "HSE06": -1.63}, "thickness_coupling_kt2_percent": {"r²SCAN+rVV10": 12.8, "r²SCAN": 11.9, "PBEsol": 14.1, "LDA": 14.9, "HSE06": 13.1}, "C33_GPa": {"r²SCAN+rVV10": 266, "r²SCAN": 265, "PBEsol": 243, "LDA": 256, "HSE06": 259}, "C11_GPa": {"r²SCAN+rVV10": 321, "r²SCAN": 320, "PBEsol": 301, "LDA": 317, "HSE06": 320}, "C12_GPa": {"r²SCAN+rVV10": 144, "r²SCAN": 140, "PBEsol": 139, "LDA": 148, "HSE06": 142}, "C13_GPa": {"r²SCAN+rVV10": 124, "r²SCAN": 121, "PBEsol": 122, "LDA": 131, "HSE06": 122}, "C44_GPa": {"r²SCAN+rVV10": 95, "r²SCAN": 95, "PBEsol": 87, "LDA": 91, "HSE06": 97}, "sound_speed_along_c_km_per_s": {"r²SCAN+rVV10": 7.56, "r²SCAN": 7.53, "PBEsol": 7.3, "LDA": 7.42, "HSE06": 7.49}, "gap_eV": {"r²SCAN+rVV10": 2.39, "r²SCAN": 2.43, "PBEsol": 2.02, "LDA": 1.98, "HSE06": 3.27}, "lattice_constants_A": {"r²SCAN+rVV10": [3.214, 5.054], "r²SCAN": [3.218, 5.067], "PBEsol": [3.219, 5.054], "LDA": [3.193, 5.009], "HSE06": [3.221, 5.054]}, "what_explains_them_in_r²SCAN+rVV10": {"c_over_a": 1.573, "mean_u": 0.3868, "least_and_most_buckling_of_a_column_A": [0.35, 0.67], "volume_per_cation_site_A3": 22.6, "density_g_per_cm3": 5.337, "by_element": {"Al": {"coordination": 3.9, "bond_A": 1.898, "bader_charge_e": 2.5, "born_charge_11_33_e": [2.63, 2.76], "shift_against_N_pm_per_MV_per_cm": 0.25, "shift_against_N_pm_per_percent_of_strain": 0.95}, "Zn": {"coordination": 3.9, "bond_A": 2.036, "bader_charge_e": 1.09, "born_charge_11_33_e": [1.83, 1.96], "shift_against_N_pm_per_MV_per_cm": 0.35, "shift_against_N_pm_per_percent_of_strain": 1.03}, "Hf": {"coordination": 4.0, "bond_A": 2.043, "bader_charge_e": 2.33, "born_charge_11_33_e": [3.62, 4.1], "shift_against_N_pm_per_MV_per_cm": 0.51, "shift_against_N_pm_per_percent_of_strain": 2.56}, "N": {"coordination": 3.8, "bond_A": 1.935, "bader_charge_e": -2.23, "born_charge_11_33_e": [-2.66, -2.85]}}, "largest_shear_stress_that_the_held_shape_leaves_GPa": 0.9, "effective_polar_frequency_11_33_per_cm": [592, 480], "ions'_part_of_the_permittivity_33": {"linear": 7.63, "between fields of ±1 MV/cm": 7.63}, "with_the_ions_clamped": {"e33_C_per_m2": -0.59, "C33_GPa": 417}, "ions'_part_of_e33_C_per_m2": {"linear": 2.7, "between strains of ±0.5%": 2.71}}}}, "changes": {"from": "AlN, stress-free", "the wurtzite phase's static permittivity along c": {"r²SCAN+rVV10": 3.77, "r²SCAN": 3.81, "PBEsol": 4.13, "LDA": 4.07, "HSE06": 3.77, "methods_agree_on_the_sign": "yes"}, "the wurtzite phase's e33, in C/m²": {"r²SCAN+rVV10": 0.6, "r²SCAN": 0.57, "PBEsol": 0.63, "LDA": 0.68, "HSE06": 0.58, "methods_agree_on_the_sign": "yes"}, "the wurtzite phase's d33 with its plane clamped, in pm/V": {"r²SCAN+rVV10": 4.03, "r²SCAN": 3.83, "PBEsol": 4.63, "LDA": 4.64, "HSE06": 4.12, "methods_agree_on_the_sign": "yes"}, "the wurtzite phase's thickness coupling kt², in %": {"r²SCAN+rVV10": 6.0, "r²SCAN": 5.5, "PBEsol": 6.5, "LDA": 7.0, "HSE06": 6.0, "methods_agree_on_the_sign": "yes"}, "the wurtzite phase's C33, in GPa": {"r²SCAN+rVV10": -118, "r²SCAN": -119, "PBEsol": -111, "LDA": -115, "HSE06": -122, "methods_agree_on_the_sign": "yes"}}, "r²SCAN+rVV10_structure_of_the_wurtzite_phase": {"cell_A": [[9.641, 0.0, 0.0], [0.0, 11.132, 0.0], [0.0, 0.0, 10.108]], "fractional_positions": {"Al": "0.9929 0.0090 0.9994; 0.1650 0.2420 0.0013; 0.0021 0.1618 0.2505; 0.9938 0.0062 0.5021; 0.1620 0.2467 0.5038; 0.9986 0.1690 0.7499; 0.1680 0.4092 0.7485; 0.9990 0.6751 0.2586; 0.1625 0.9295 0.2503; 0.9965 0.4974 0.5150; 0.9872 0.6680 0.7479; 0.1637 0.9346 0.7528; 0.3296 0.1652 0.2545; 0.5035 0.4032 0.2508; 0.5047 0.2435 0.5053; 0.3370 0.4922 0.0028; 0.5058 0.7545 0.9911; 0.5017 0.9280 0.2561; 0.5108 0.7573 0.5070; 0.4993 0.9169 0.7487; 0.8314 0.2397 0.9944; 0.6671 0.1579 0.2548; 0.6685 0.9982 0.5006; 0.8329 0.2441 0.5061; 0.6695 0.1603 0.7440; 0.8265 0.4112 0.7479; 0.6601 0.4995 0.9910; 0.8351 0.9251 0.2549; 0.6711 0.4993 0.5109; 0.8313 0.7557 0.5047; 0.6686 0.6685 0.7534; 0.8332 0.9210 0.7508", "Zn": "0.1662 0.4053 0.2540; 0.3399 0.9989 0.0037; 0.3396 0.0078 0.5000; 0.3316 0.1607 0.7436; 0.5032 0.4125 0.7466; 0.3425 0.6666 0.7559; 0.6673 0.9921 0.0002; 0.8244 0.7629 0.9995", "Hf": "0.9992 0.4952 0.9885; 0.1589 0.7623 0.9780; 0.1703 0.7606 0.5140; 0.5005 0.2434 0.9888; 0.3329 0.6697 0.2261; 0.3361 0.4930 0.4961; 0.8371 0.4093 0.2521; 0.6713 0.6703 0.2429", "N": "0.9971 0.0031 0.1902; 0.1626 0.2380 0.1885; 0.9958 0.1683 0.4392; 0.1510 0.4143 0.4530; 0.9969 0.0064 0.6884; 0.1529 0.2528 0.6880; 0.9980 0.1725 0.9396; 0.1789 0.4088 0.9399; 0.9981 0.5154 0.1915; 0.1519 0.7617 0.1918; 0.9962 0.6630 0.4503; 0.1490 0.9231 0.4362; 0.9966 0.4988 0.7057; 0.1530 0.7589 0.7179; 0.9890 0.6647 0.9322; 0.1543 0.9361 0.9379; 0.3329 0.0003 0.2095; 0.5038 0.2421 0.1975; 0.3325 0.1859 0.4396; 0.5201 0.4098 0.4387; 0.3322 0.9849 0.6928; 0.5120 0.2423 0.6888; 0.3219 0.1684 0.9449; 0.4985 0.4229 0.9492; 0.3450 0.4887 0.1966; 0.5051 0.7667 0.1838; 0.3458 0.6743 0.4359; 0.5142 0.9112 0.4396; 0.3219 0.4977 0.6919; 0.5115 0.7511 0.6905; 0.3388 0.6609 0.9771; 0.4992 0.9069 0.9321; 0.6689 0.9991 0.2043; 0.8331 0.2370 0.1867; 0.6709 0.1648 0.4426; 0.8346 0.4152 0.4542; 0.6684 0.9976 0.6876; 0.8333 0.2491 0.6915; 0.6782 0.1639 0.9296; 0.8189 0.4071 0.9426; 0.6615 0.4909 0.1852; 0.8445 0.7605 0.2061; 0.6704 0.6641 0.4464; 0.8355 0.9177 0.4448; 0.6786 0.5074 0.6935; 0.8310 0.7533 0.6910; 0.6600 0.6609 0.9451; 0.8456 0.9244 0.9332"}}, "run_times": ["one phase's search with PET-MAD, and its r²SCAN+rVV10 relaxations in our DFT code (96 atoms): 194 s on 4 vCPUs (AMD EPYC).", "one phase's search with PET-MAD, and its r²SCAN+rVV10 relaxations in our DFT code (96 atoms): 160 s on 8 vCPUs (AMD EPYC).", "r²SCAN+rVV10 relaxations and responses to fields and strains, for 1 phase, in our DFT code (96 atoms): 1,116 s on 8 vCPUs (AMD EPYC).", "the phases relaxed again in r²SCAN, in our DFT code, with steps from PET-MAD (96 atoms): 45 s on 4 vCPUs (AMD EPYC).", "r²SCAN relaxations and responses to fields and strains, for 1 phase, in our DFT code (96 atoms): 681 s on 8 vCPUs (AMD EPYC).", "the phases relaxed again in PBEsol, in our DFT code, with steps from PET-MAD (96 atoms): 38 s on 4 vCPUs (AMD EPYC).", "PBEsol relaxations and responses to fields and strains, for 1 phase, in our DFT code (96 atoms): 819 s on 8 vCPUs (AMD EPYC).", "the phases relaxed again in LDA, in our DFT code, with steps from PET-MAD (96 atoms): 48 s on 4 vCPUs (AMD EPYC).", "LDA relaxations and responses to fields and strains, for 1 phase, in our DFT code (96 atoms): 463 s on 8 vCPUs (AMD EPYC).", "HSE06 relaxations and responses to fields and strains, for 1 phase, in our DFT code (96 atoms): 179 s on one H200."]}